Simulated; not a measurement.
{"formula": "Cu2Au8Sn", "space_group": "C2/m", "property": "Mössbauer parameters", "of": {"nucleus": "197Au"}, "method": {"name": "r²SCAN", "program": "dft", "known_error": "Those of linear gold(I) were 11 to 38% too small, and those of square-planar gold(III) up to 1.9 mm/s off, most of all where the measured one is near zero."}, "notes": ["Spin–orbit coupling is left out, which can move the gradients at and beside Au and Sn. In our tests it moved some heavy elements' by next to nothing, and Bi's in Bi₂Se₃ by over half.", "Where the asymmetry is near 1, the signs and Vzz's axis say little."], "caution": "Some of these results are doubtful; see the notes after them.", "values": {"sites": {"Au1": {"isomer_shift_mm_per_s": null, "quadrupole_splitting_mm_per_s": 0.85, "Vzz_1e21_V_per_m2": 7.05, "asymmetry": 0.94, "Vzz_axis": "at 51° to its shortest bond (to Cu)"}, "Au2": {"isomer_shift_mm_per_s": null, "quadrupole_splitting_mm_per_s": 0.35, "Vzz_1e21_V_per_m2": 3.31, "asymmetry": 0.22, "Vzz_axis": "along a (towards a neighbouring Sn)"}, "Au3": {"isomer_shift_mm_per_s": null, "quadrupole_splitting_mm_per_s": 1.26, "Vzz_1e21_V_per_m2": 10.5, "asymmetry": 0.94, "Vzz_axis": "at 37° to its shortest bond (to Cu)"}, "Au4": {"isomer_shift_mm_per_s": null, "quadrupole_splitting_mm_per_s": -0.5, "Vzz_1e21_V_per_m2": -4.64, "asymmetry": 0.23, "Vzz_axis": "at 43° to its shortest bond (to Cu)"}}}, "structure": {"cell": {"a": 14.449, "b": 4.113, "c": 6.636, "beta": 108.09}, "sites": [["Cu", "4i", 0.2791, 0, 0.351], ["Au", "4i", 0.1063, 0, 0.4679], ["Au", "4i", 0.1811, 0, 0.9243], ["Au", "4i", 0.3454, 0, 0.7763], ["Au", "4i", 0.455, 0, 0.2785], ["Sn", "2a", 0, 0, 0]], "relaxed_in": "r²SCAN", "starting_structure": "a calculated one from the Alexandria database"}, "ground_state": {"method": "r²SCAN", "program": "dft", "energy_above_hull_meV_per_atom": 38, "magnetic_order": "none"}, "notes_on_the_results": {"notes": ["The parameters are for atoms at rest. Velocities are for the γ ray of 77.3 keV. The splitting has the sign of eQVzz, for the ground level's tabulated quadrupole moment Q of +547 mb (Stone, IAEA, INDC(NDS)-0833, 2021). A site's number counts its element's sites in the structure's order.", "At Au1 the isomer shift comes out as +0.29 mm/s.", "At Au2 the isomer shift comes out as +0.17 mm/s.", "At Au3 the isomer shift comes out as +0.61 mm/s.", "At Au4 the isomer shift comes out as +0.06 mm/s.", "At Au4, a coarser mesh of k-points changes the quadrupole splitting by 0.03 mm/s.", "By Löwdin's projections in the DFT code, Au1's d orbitals hold 9.76 electrons, and dxy + dx²−y² − (dxz + dyz)/2 − dz² is −0.01, with z along the axis of Vzz; Au3's d orbitals hold 9.75 electrons, and dxy + dx²−y² − (dxz + dyz)/2 − dz² is 0.00, with z along the axis of Vzz; Au4's d orbitals hold 9.75 electrons, and dxy + dx²−y² − (dxz + dyz)/2 − dz² is −0.02, with z along the axis of Vzz. These counts move charge from anions to cations, so they compare only between sites with like neighbours, and to about 0.03 electron. A positive imbalance makes Vzz more positive, but uneven p orbitals, which aren't counted, often outweigh it.", "The isomer shift is against a source in Pt, from the density at the nucleus by a straight line that is fitted to the measured shifts of 12 sites. It misses those by nearly a fifth of their range, so the shift isn't given as a value."]}, "run_times": {"this_property": ["r²SCAN single point with electric field gradients (11 atoms, 1,024 k-points): 28 s on 16 vCPUs (Intel Xeon).", "r²SCAN single point with electric field gradients on a coarser k-mesh as a check (11 atoms, 512 k-points): 85 s on 4 vCPUs (Intel Xeon).", "r²SCAN single point (11 atoms, 512 k-points): 34 s on 16 vCPUs (Intel Xeon).", "Together these used 22 vCPU-minutes."]}}